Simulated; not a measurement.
{"material": "TaC on 3C-SiC(001)", "family": "contacts to silicon carbide", "design": {"semiconductor": "3C-SiC", "face": "(001)", "contact": "TaC"}, "name": "TaC on 3C-SiC(001)", "semiconductor": "3C-SiC", "semiconductor_face": "(001)", "contact": "TaC", "contact_structure": "rock salt", "contact_space_group": "Fm-3m", "spin": "none, so any magnetic order is left out", "terminating_element": null, "segregated_element": null, "method": "Periodic cells of alternating semiconductor and contact, each with two interfaces and its own orientation of the contact, which takes the strain. The learned potential PET-MAD chose each cell's endings and arrangement. Our DFT code then relaxed all but the semiconductor's middle in r²SCAN (PAW, 480 eV). A barrier joins r²SCAN's Fermi level to the bulk's HSE06 band edges through the electrostatic potential in that middle, with spin–orbit coupling in the valence edge. It and the interface energy are means of the cell's two interfaces. The interface energy is against the bulk semiconductor and the strained contact, whose strain energy is the learned potential's, at the chemical potentials given, which are in the middle of any range that is left free, and against the pure element for any added atoms. That with no reservoir has each cell at the potentials that favour it least, of those that the two crystals allow. A relaxation has settled once its forces are under 0.12 eV/Å and the next step promises under 0.03 eV, or once they are under 0.35 eV/Å and two steps have gained under 0.03 eV.", "check_against_measurements": {"summary": "This method failed its comparison with measurements on such contacts. Against 8 published barriers of cleanly laid or reacted contacts on bare 6H-SiC, it was 0.39 eV off (root mean square), and 0.18 eV too high on average. Seven more, on oxygen-covered 3C-SiC, were 0.71 eV too low. Over all 15, the difference between two contacts was 0.51 eV off, which is worse than the 0.41 eV of predicting none, and had the right sign in only 12 of 23 pairs that differ by 0.2 eV or more. Most compounds, and interface energies, are unchecked. The calculated gaps are 0.11 to 0.14 eV under the measured ones in Hara's thesis (Kyoto University). So these values are this method's, and aren't known to be a real contact's.", "properties": {}}, "notes": ["every interface is clean and at 0 K; the search lets the outer 3 to 4 Å of each crystal mix, which for a reactive metal can take up most or all of the contact, as that may be only 11 Å thick", "the search is short and can miss the lowest arrangement, and the barriers have no image lowering or band bending", "the k-mesh is shifted to leave out the zone's centre, so states at a band's very edge aren't sampled; a negative barrier means that the Fermi level lies in the band, and its size is rough", "VASP supplied the band edges' small steps from the k-mesh to the true extrema, and the spin–orbit shift"], "caution": "Some of these results are doubtful; see the notes after them.", "electron_barrier_eV": 0.45, "hole_barrier_eV": 1.77, "hse06_band_gap_eV": 2.22, "interface_energy_J_per_m2": 2.34, "interface_energy_with_no_reservoir_J_per_m2": 2.76, "values_are": "means over the cells", "cells_without_a_result": 0, "barrier_standard_error_eV": 0.31, "barrier_standard_error_is": "from the difference between a cell's two interfaces", "chemical_potentials_against_the_elements_eV": {"Si": -0.36, "C": -0.36, "Ta": -1.13}, "cells": [{"contact_face": "(100)", "contact_strains_percent": [-2.4, -2.4], "area_angstrom2": 37.9, "formula": "C58Si40Ta24", "electron_barrier_eV": 0.59, "hole_barrier_eV": 1.64, "interface_energy_J_per_m2": 2.19, "k_mesh": [4, 4, 1], "largest_force_eV_per_angstrom": 0.202, "relaxation_settled": true, "thickest_mixed_layer_angstrom": 0.0, "contact_atoms": 46, "contact_atoms_over_3.6_angstrom_from_the_semiconductors": 32, "structure_from_the_learned_potential": {"lattice_angstrom": [[6.157, 0.0, 0.0], [0.0, 6.157, 0.0], [-1.537, -1.562, 35.353]], "species": ["C", "C", "C", "C", "Ta", "Ta", "Ta", "Ta", "Ta", "Ta", "Ta", "Ta", "C", "C", "C", "Si", "Si", "Si", "Si", "C", "C", "C", "C", "Si", "Si", "Si", "Si", "C", "C", "C", "C", "Si", "Si", "Si", "Si", "C", "C", "C", "C", "Si", "Si", "Si", "Si", "C", "C", "C", "C", "Si", "Si", "Si", "Si", "C", "C", "C", "C", "Si", "Si", "Si", "Si", "C", "C", "C", "C", "Si", "Si", "Si", "Si", "C", "C", "C", "C", "Si", "Si", "Si", "Si", "C", "C", "C", "C", "Si", "Si", "Si", "Si", "C", "C", "C", "C", "Si", "Si", "Si", "Si", "C", "C", "C", "Ta", "Ta", "Ta", "Ta", "Ta", "Ta", "Ta", "Ta", "C", "C", "C", "C", "C", "C", "C", "C", "Ta", "Ta", "Ta", "Ta", "C", "C", "C", "C", "Ta", "Ta", "Ta", "Ta"], "cartesian_positions_angstrom": [[3.074, 4.63, -14.843], [3.074, 1.546, -14.842], [0.001, 4.628, -14.842], [0.001, 1.547, -14.832], [4.615, 3.088, -14.906], [1.538, 6.165, -14.883], [4.618, 6.166, -14.798], [1.539, 3.089, -14.78], [0.032, 4.664, -12.627], [3.044, 4.665, -12.626], [0.032, 1.515, -12.624], [3.043, 1.513, -12.626], [1.539, 6.167, -12.638], [4.618, 6.166, -12.549], [1.54, 3.09, -12.526], [4.618, 4.585, -10.388], [4.615, 1.583, -10.387], [1.544, 1.552, -10.339], [1.54, 4.616, -10.339], [4.616, 6.161, -9.301], [1.539, 0.005, -9.248], [1.539, 3.083, -9.239], [4.616, 3.083, -9.238], [3.088, 0.004, -8.183], [6.146, 6.161, -8.186], [6.151, 3.083, -8.164], [3.083, 3.083, -8.162], [3.081, 1.538, -7.081], [3.081, 4.626, -7.08], [6.153, 1.538, -7.083], [6.153, 4.627, -7.083], [1.538, 1.538, -5.994], [1.538, 4.624, -5.993], [4.618, 1.539, -5.989], [4.618, 4.622, -5.988], [1.539, 0.002, -4.899], [1.539, 3.08, -4.903], [4.617, 0.002, -4.897], [4.617, 3.08, -4.899], [3.079, 3.079, -3.81], [3.079, 0.0, -3.81], [6.157, 3.079, -3.81], [6.157, 0.0, -3.81], [3.079, 4.618, -2.721], [3.079, 1.539, -2.721], [6.157, 4.618, -2.721], [6.157, 1.539, -2.721], [4.618, 1.539, -1.633], [4.618, 4.618, -1.633], [1.539, 1.539, -1.633], [1.539, 4.618, -1.633], [4.618, 3.079, -0.544], [4.618, 0.0, -0.544], [1.539, 3.079, -0.544], [1.539, 0.0, -0.544], [0.0, 0.0, 0.544], [0.0, 3.079, 0.544], [3.079, 0.0, 0.544], [3.079, 3.079, 0.544], [0.0, 1.539, 1.633], [0.0, 4.618, 1.633], [3.079, 1.539, 1.633], [3.079, 4.618, 1.633], [1.539, 4.618, 2.721], [1.539, 1.539, 2.721], [4.618, 4.618, 2.721], [4.618, 1.539, 2.721], [1.539, 0.0, 3.81], [1.539, 3.079, 3.81], [4.618, 0.0, 3.81], [4.618, 3.079, 3.81], [3.08, 3.078, 4.899], [3.081, -0.001, 4.902], [6.156, 3.078, 4.9], [6.155, -0.001, 4.902], [3.084, 4.614, 5.991], [3.084, 1.54, 5.99], [6.153, 4.614, 5.992], [6.153, 1.54, 5.991], [1.54, 4.609, 7.071], [1.54, 1.543, 7.07], [4.618, 4.606, 7.092], [4.618, 1.548, 7.092], [1.54, 3.075, 8.148], [1.539, -0.003, 8.147], [4.618, 6.155, 8.153], [4.618, 3.077, 8.207], [0.007, 6.156, 9.246], [3.072, 6.156, 9.249], [0.037, 3.076, 9.292], [3.042, 3.074, 9.295], [1.541, -0.004, 11.432], [4.618, 3.076, 11.456], [4.619, -0.003, 11.545], [6.12, 1.502, 11.534], [3.116, 1.503, 11.534], [3.114, 4.648, 11.535], [6.12, 4.65, 11.533], [1.54, -0.006, 13.693], [4.618, 3.071, 13.711], [4.617, 6.15, 13.795], [1.54, 3.07, 13.822], [3.08, 1.53, 13.751], [3.079, 4.613, 13.748], [6.154, 1.53, 13.749], [6.156, 4.613, 13.74], [1.538, 6.149, 15.987], [1.536, 3.071, 16.007], [4.616, 6.149, 16.03], [4.617, 3.07, 15.991], [3.076, 4.608, 16.006], [3.076, 1.532, 16.016], [6.158, 4.609, 15.987], [6.158, 1.531, 16.005], [6.156, 4.607, 18.232], [6.157, 1.527, 18.273], [3.078, 4.607, 18.269], [3.078, 1.527, 18.259], [1.541, 3.065, 18.249], [1.54, 6.147, 18.256], [4.618, 3.065, 18.254], [4.618, 6.146, 18.277]]}, "structure_relaxed_in_r2scan": {"lattice_angstrom": [[6.157, 0.0, 0.0], [0.0, 6.157, 0.0], [-1.516, -1.565, 35.375]], "species": ["C", "C", "C", "C", "Ta", "Ta", "Ta", "Ta", "Ta", "Ta", "Ta", "Ta", "C", "C", "C", "Si", "Si", "Si", "Si", "C", "C", "C", "C", "Si", "Si", "Si", "Si", "C", "C", "C", "C", "Si", "Si", "Si", "Si", "C", "C", "C", "C", "Si", "Si", "Si", "Si", "C", "C", "C", "C", "Si", "Si", "Si", "Si", "C", "C", "C", "C", "Si", "Si", "Si", "Si", "C", "C", "C", "C", "Si", "Si", "Si", "Si", "C", "C", "C", "C", "Si", "Si", "Si", "Si", "C", "C", "C", "C", "Si", "Si", "Si", "Si", "C", "C", "C", "C", "Si", "Si", "Si", "Si", "C", "C", "C", "Ta", "Ta", "Ta", "Ta", "Ta", "Ta", "Ta", "Ta", "C", "C", "C", "C", "C", "C", "C", "C", "Ta", "Ta", "Ta", "Ta", "C", "C", "C", "C", "Ta", "Ta", "Ta", "Ta"], "cartesian_positions_angstrom": [[3.066, 4.627, -14.881], [3.069, 1.547, -14.861], [-0.004, 4.626, -14.862], [-0.002, 1.546, -14.863], [4.613, 3.081, -14.941], [1.533, 6.165, -14.913], [4.618, 6.17, -14.888], [1.523, 3.083, -14.886], [0.034, 4.653, -12.663], [3.042, 4.659, -12.65], [0.04, 1.5, -12.656], [3.04, 1.504, -12.649], [1.538, 6.159, -12.655], [4.616, 6.158, -12.674], [1.542, 3.082, -12.641], [4.626, 4.586, -10.38], [4.623, 1.575, -10.38], [1.54, 1.538, -10.332], [1.532, 4.622, -10.334], [4.621, 6.159, -9.302], [1.538, 0.001, -9.247], [1.538, 3.08, -9.254], [4.62, 3.08, -9.247], [3.088, -0.0, -8.183], [6.149, 6.158, -8.177], [6.156, 3.08, -8.167], [3.08, 3.08, -8.171], [3.085, 1.539, -7.088], [3.084, 4.62, -7.085], [6.151, 1.54, -7.082], [6.152, 4.619, -7.08], [1.541, 1.535, -5.997], [1.542, 4.623, -5.995], [4.617, 1.536, -5.987], [4.616, 4.622, -5.986], [1.539, 0.001, -4.901], [1.539, 3.078, -4.907], [4.618, 0.001, -4.895], [4.618, 3.079, -4.902], [3.079, 3.079, -3.81], [3.079, 0.0, -3.81], [6.157, 3.079, -3.81], [6.157, 0.0, -3.81], [3.079, 4.618, -2.721], [3.079, 1.539, -2.721], [6.157, 4.618, -2.721], [6.157, 1.539, -2.721], [4.618, 1.539, -1.633], [4.618, 4.618, -1.633], [1.539, 1.539, -1.633], [1.539, 4.618, -1.633], [4.618, 3.079, -0.544], [4.618, 0.0, -0.544], [1.539, 3.079, -0.544], [1.539, 0.0, -0.544], [0.0, 0.0, 0.544], [0.0, 3.079, 0.544], [3.079, 0.0, 0.544], [3.079, 3.079, 0.544], [0.0, 1.539, 1.633], [0.0, 4.618, 1.633], [3.079, 1.539, 1.633], [3.079, 4.618, 1.633], [1.539, 4.618, 2.721], [1.539, 1.539, 2.721], [4.618, 4.618, 2.721], [4.618, 1.539, 2.721], [1.539, 0.0, 3.81], [1.539, 3.079, 3.81], [4.618, 0.0, 3.81], [4.618, 3.079, 3.81], [3.08, 3.078, 4.898], [3.081, -0.0, 4.904], [6.156, 3.078, 4.898], [6.154, -0.0, 4.904], [3.079, 4.612, 5.993], [3.079, 1.544, 5.994], [6.156, 4.612, 5.993], [6.156, 1.544, 5.993], [1.539, 4.616, 7.078], [1.539, 1.54, 7.08], [4.618, 4.61, 7.088], [4.617, 1.547, 7.09], [1.539, 3.078, 8.156], [1.539, -0.002, 8.165], [4.616, 6.156, 8.156], [4.617, 3.08, 8.21], [-0.004, 6.156, 9.242], [3.08, 6.149, 9.244], [0.033, 3.082, 9.29], [3.044, 3.086, 9.29], [1.541, 0.002, 11.552], [4.617, 3.075, 11.584], [4.618, -0.002, 11.565], [6.12, 1.499, 11.559], [3.119, 1.502, 11.561], [3.112, 4.651, 11.573], [6.116, 4.656, 11.567], [1.542, -0.017, 13.796], [4.629, 3.078, 13.798], [4.624, 6.15, 13.824], [1.54, 3.073, 13.851], [3.086, 1.526, 13.791], [3.084, 4.613, 13.772], [6.164, 1.529, 13.772], [6.162, 4.615, 13.774], [1.549, 6.143, 16.021], [1.548, 3.07, 16.022], [4.625, 6.144, 16.031], [4.625, 3.07, 16.017], [3.078, 4.601, 16.025], [3.077, 1.532, 16.036], [6.175, 4.603, 15.999], [6.173, 1.535, 16.026], [6.168, 4.601, 18.254], [6.167, 1.525, 18.264], [3.094, 4.601, 18.268], [3.094, 1.523, 18.264], [1.556, 3.053, 18.248], [1.559, 6.149, 18.26], [4.625, 3.054, 18.261], [4.627, 6.151, 18.286]]}}, {"contact_face": "(110)", "contact_strains_percent": [3.5, -2.4], "area_angstrom2": 56.9, "formula": "C92Si66Ta34", "electron_barrier_eV": 0.31, "hole_barrier_eV": 1.91, "interface_energy_J_per_m2": 2.49, "rough_electron_barriers_at_the_semiconductors_upper_and_lower_faces_from_the_field_in_its_middle_eV": [-0.3, 0.93], "k_mesh": [4, 4, 1], "largest_force_eV_per_angstrom": 0.083, "relaxation_settled": true, "thickest_mixed_layer_angstrom": 0.0, "contact_atoms": 66, "contact_atoms_over_3.6_angstrom_from_the_semiconductors": 46, "structure_from_the_learned_potential": {"lattice_angstrom": [[6.157, 0.0, 0.0], [0.0, 9.236, 0.0], [0.001, -0.767, 37.071]], "species": ["C", "C", "Ta", "Ta", "Ta", "Ta", "C", "C", "Ta", "Ta", "C", "C", "C", "C", "Ta", "Ta", "Ta", "Ta", "Ta", "Ta", "C", "C", "C", "C", "Si", "Si", "Si", "Si", "Si", "Si", "C", "C", "C", "C", "C", "C", "Si", "Si", "Si", "Si", "Si", "Si", "C", "C", "C", "C", "C", "C", "Si", "Si", "Si", "Si", "Si", "Si", "C", "C", "C", "C", "C", "C", "Si", "Si", "Si", "Si", "Si", "Si", "C", "C", "C", "C", "C", "C", "Si", "Si", "Si", "Si", "Si", "Si", "C", "C", "C", "C", "C", "C", "Si", "Si", "Si", "Si", "Si", "Si", "C", "C", "C", "C", "C", "C", "Si", "Si", "Si", "Si", "Si", "Si", "C", "C", "C", "C", "C", "C", "Si", "Si", "Si", "Si", "Si", "Si", "C", "C", "C", "C", "C", "C", "Si", "Si", "Si", "Si", "Si", "Si", "C", "C", "C", "C", "C", "C", "Si", "Si", "Si", "Si", "Si", "Si", "C", "C", "C", "C", "C", "C", "Si", "Si", "Si", "Si", "Si", "Si", "Ta", "Ta", "C", "C", "Ta", "Ta", "Ta", "Ta", "C", "C", "Ta", "Ta", "C", "C", "C", "C", "Ta", "Ta", "C", "C", "Ta", "Ta", "Ta", "Ta", "C", "C", "Ta", "Ta", "Ta", "Ta", "C", "C", "C", "C", "Ta", "Ta", "Ta", "Ta", "C", "C", "C", "C"], "cartesian_positions_angstrom": [[6.159, 9.231, -15.524], [3.081, 9.231, -15.524], [6.159, 2.327, -15.429], [3.081, 2.328, -15.429], [6.159, 6.878, -15.421], [3.081, 6.878, -15.421], [3.081, 4.614, -15.254], [6.16, 4.614, -15.254], [1.542, 9.248, -13.981], [4.621, 9.248, -13.981], [1.54, 2.332, -13.849], [4.619, 2.332, -13.849], [1.54, 6.914, -13.841], [4.619, 6.914, -13.841], [1.541, 4.624, -13.628], [4.62, 4.624, -13.628], [6.157, 7.199, -12.407], [3.078, 7.199, -12.407], [3.078, 2.06, -12.412], [6.157, 2.06, -12.412], [3.08, 9.245, -12.381], [6.159, 9.245, -12.381], [3.077, 4.616, -11.685], [-0.001, 4.616, -11.685], [1.538, 4.621, -10.505], [4.617, 4.621, -10.505], [1.538, 1.603, -10.298], [4.616, 7.644, -10.294], [1.537, 7.644, -10.294], [4.616, 1.603, -10.298], [1.539, 0.006, -9.28], [4.618, 0.006, -9.28], [1.538, 6.086, -9.25], [4.617, 6.086, -9.25], [1.538, 3.158, -9.249], [4.617, 3.157, -9.25], [3.078, 0.005, -8.182], [6.157, 0.005, -8.182], [3.078, 6.119, -8.169], [6.156, 3.124, -8.169], [6.156, 6.119, -8.169], [3.078, 3.124, -8.169], [3.078, 7.692, -7.102], [6.157, 1.551, -7.102], [6.156, 7.692, -7.102], [3.078, 1.551, -7.101], [3.078, 4.621, -7.042], [6.157, 4.621, -7.042], [4.618, 1.545, -6.001], [1.539, 1.544, -6.001], [4.617, 7.695, -6.001], [1.539, 7.695, -6.002], [1.539, 4.62, -5.971], [4.618, 4.62, -5.971], [1.539, 3.075, -4.894], [1.539, 6.165, -4.895], [1.539, 0.001, -4.908], [4.617, 3.075, -4.894], [4.618, 6.164, -4.895], [4.618, 0.002, -4.908], [3.079, 0.0, -3.81], [3.079, 3.079, -3.81], [3.079, 6.157, -3.81], [6.157, 0.0, -3.81], [6.157, 3.079, -3.81], [6.157, 6.157, -3.81], [3.079, 1.539, -2.721], [3.079, 4.618, -2.721], [3.079, 7.696, -2.721], [6.157, 1.539, -2.721], [6.157, 4.618, -2.721], [6.157, 7.696, -2.721], [4.618, 7.696, -1.633], [4.618, 1.539, -1.633], [4.618, 4.618, -1.633], [1.539, 7.696, -1.633], [1.539, 1.539, -1.633], [1.539, 4.618, -1.633], [4.618, 0.0, -0.544], [4.618, 3.079, -0.544], [4.618, 6.157, -0.544], [1.539, 0.0, -0.544], [1.539, 3.079, -0.544], [1.539, 6.157, -0.544], [0.0, 6.157, 0.544], [0.0, 0.0, 0.544], [0.0, 3.079, 0.544], [3.079, 6.157, 0.544], [3.079, 0.0, 0.544], [3.079, 3.079, 0.544], [0.0, 7.696, 1.633], [0.0, 1.539, 1.633], [0.0, 4.618, 1.633], [3.079, 7.696, 1.633], [3.079, 1.539, 1.633], [3.079, 4.618, 1.633], [1.539, 4.618, 2.721], [1.539, 7.696, 2.721], [1.539, 1.539, 2.721], [4.618, 4.618, 2.721], [4.618, 7.696, 2.721], [4.618, 1.539, 2.721], [1.539, 6.157, 3.81], [1.539, 0.0, 3.81], [1.539, 3.079, 3.81], [4.618, 6.157, 3.81], [4.618, 0.0, 3.81], [4.618, 3.079, 3.81], [3.079, 3.074, 4.889], [3.079, 6.155, 4.899], [3.079, 0.001, 4.89], [6.158, 3.074, 4.889], [6.157, 6.155, 4.899], [6.158, 0.001, 4.89], [0.001, 1.538, 5.989], [3.08, 1.538, 5.989], [3.078, 7.706, 5.993], [6.157, 7.706, 5.994], [3.079, 4.603, 5.994], [0.0, 4.604, 5.994], [4.619, 1.536, 7.068], [1.54, 7.712, 7.07], [1.54, 1.537, 7.068], [4.618, 7.712, 7.069], [4.619, 4.594, 7.07], [1.54, 4.594, 7.07], [1.539, 6.152, 8.136], [4.618, 6.153, 8.136], [4.62, 0.022, 8.192], [1.541, 0.022, 8.191], [4.619, 3.048, 8.194], [1.54, 3.049, 8.195], [3.079, 6.15, 9.183], [6.158, 6.15, 9.183], [3.08, 0.034, 9.279], [0.002, 0.034, 9.28], [6.158, 3.034, 9.284], [3.08, 3.034, 9.284], [3.078, 7.663, 10.288], [3.079, 4.64, 10.294], [6.157, 7.663, 10.288], [6.158, 4.639, 10.294], [3.08, 1.533, 10.495], [0.002, 1.533, 10.495], [4.619, 4.246, 11.306], [1.54, 4.246, 11.306], [4.618, 8.057, 11.296], [1.539, 8.057, 11.296], [4.62, 1.528, 11.632], [1.542, 1.528, 11.632], [3.079, 6.154, 12.359], [6.158, 6.154, 12.359], [4.619, 1.54, 13.52], [1.541, 1.54, 13.52], [4.617, 3.768, 13.808], [1.538, 3.768, 13.808], [4.617, 8.553, 13.789], [1.538, 8.553, 13.789], [1.541, 6.154, 13.851], [4.619, 6.154, 13.851], [3.078, 1.543, 15.195], [6.157, 1.543, 15.195], [3.08, 8.473, 15.282], [6.159, 8.473, 15.282], [3.08, 3.838, 15.317], [6.159, 3.838, 15.317], [0.004, 6.137, 15.323], [3.082, 6.137, 15.323], [1.542, 1.555, 16.831], [4.62, 1.555, 16.831], [1.543, 3.776, 16.925], [4.621, 3.776, 16.925], [1.543, 8.581, 16.875], [4.621, 8.581, 16.875], [1.542, 6.152, 16.932], [4.621, 6.152, 16.932], [0.003, 6.112, 18.503], [0.004, 1.536, 18.434], [3.081, 6.112, 18.503], [3.082, 1.536, 18.434], [3.082, 3.849, 18.536], [3.081, 8.447, 18.437], [0.003, 3.849, 18.536], [0.003, 8.447, 18.437], [4.621, 3.841, 20.18], [4.621, 8.564, 20.013], [1.543, 3.841, 20.18], [1.542, 8.564, 20.013], [1.542, 1.577, 20.038], [1.542, 6.161, 20.067], [4.621, 1.577, 20.038], [4.621, 6.161, 20.067]]}, "structure_relaxed_in_r2scan": {"lattice_angstrom": [[6.157, 0.0, 0.0], [0.0, 9.236, 0.0], [-0.0, -0.773, 37.026]], "species": ["C", "C", "Ta", "Ta", "Ta", "Ta", "C", "C", "Ta", "Ta", "C", "C", "C", "C", "Ta", "Ta", "Ta", "Ta", "Ta", "Ta", "C", "C", "C", "C", "Si", "Si", "Si", "Si", "Si", "Si", "C", "C", "C", "C", "C", "C", "Si", "Si", "Si", "Si", "Si", "Si", "C", "C", "C", "C", "C", "C", "Si", "Si", "Si", "Si", "Si", "Si", "C", "C", "C", "C", "C", "C", "Si", "Si", "Si", "Si", "Si", "Si", "C", "C", "C", "C", "C", "C", "Si", "Si", "Si", "Si", "Si", "Si", "C", "C", "C", "C", "C", "C", "Si", "Si", "Si", "Si", "Si", "Si", "C", "C", "C", "C", "C", "C", "Si", "Si", "Si", "Si", "Si", "Si", "C", "C", "C", "C", "C", "C", "Si", "Si", "Si", "Si", "Si", "Si", "C", "C", "C", "C", "C", "C", "Si", "Si", "Si", "Si", "Si", "Si", "C", "C", "C", "C", "C", "C", "Si", "Si", "Si", "Si", "Si", "Si", "C", "C", "C", "C", "C", "C", "Si", "Si", "Si", "Si", "Si", "Si", "Ta", "Ta", "C", "C", "Ta", "Ta", "Ta", "Ta", "C", "C", "Ta", "Ta", "C", "C", "C", "C", "Ta", "Ta", "C", "C", "Ta", "Ta", "Ta", "Ta", "C", "C", "Ta", "Ta", "Ta", "Ta", "C", "C", "C", "C", "Ta", "Ta", "Ta", "Ta", "C", "C", "C", "C"], "cartesian_positions_angstrom": [[6.157, 9.25, -15.512], [3.079, 9.25, -15.512], [6.157, 2.269, -15.381], [3.079, 2.269, -15.381], [6.157, 6.979, -15.411], [3.079, 6.979, -15.411], [3.079, 4.61, -15.308], [6.157, 4.61, -15.308], [1.54, 9.248, -13.916], [4.618, 9.248, -13.916], [1.54, 2.346, -13.841], [4.618, 2.346, -13.841], [1.54, 6.889, -13.85], [4.618, 6.889, -13.85], [1.54, 4.608, -13.749], [4.618, 4.608, -13.749], [6.157, 7.18, -12.413], [3.079, 7.18, -12.413], [3.079, 2.063, -12.39], [6.157, 2.063, -12.39], [3.079, 9.235, -12.33], [6.157, 9.235, -12.33], [3.079, 4.618, -11.683], [0.0, 4.618, -11.683], [1.54, 4.618, -10.518], [4.618, 4.618, -10.518], [1.54, 1.594, -10.285], [4.618, 7.642, -10.289], [1.54, 7.641, -10.289], [4.618, 1.593, -10.286], [1.541, -0.002, -9.271], [4.62, -0.002, -9.268], [1.54, 6.081, -9.255], [4.618, 6.082, -9.255], [1.539, 3.157, -9.252], [4.618, 3.155, -9.253], [3.08, -0.001, -8.176], [6.16, -0.001, -8.176], [3.079, 6.112, -8.172], [6.157, 3.126, -8.17], [6.158, 6.112, -8.171], [3.079, 3.126, -8.17], [3.079, 7.683, -7.096], [6.158, 1.552, -7.098], [6.155, 7.684, -7.096], [3.08, 1.552, -7.098], [3.078, 4.62, -7.037], [6.158, 4.62, -7.037], [4.618, 1.547, -6.002], [1.54, 1.545, -6.002], [4.617, 7.69, -5.999], [1.539, 7.69, -6.002], [1.54, 4.618, -5.97], [4.618, 4.618, -5.972], [1.539, 3.074, -4.89], [1.539, 6.162, -4.89], [1.539, 0.0, -4.906], [4.618, 3.076, -4.89], [4.618, 6.16, -4.89], [4.618, 0.001, -4.907], [3.079, 0.0, -3.81], [3.079, 3.079, -3.81], [3.079, 6.157, -3.81], [6.157, 0.0, -3.81], [6.157, 3.079, -3.81], [6.157, 6.157, -3.81], [3.079, 1.539, -2.721], [3.079, 4.618, -2.721], [3.079, 7.696, -2.721], [6.157, 1.539, -2.721], [6.157, 4.618, -2.721], [6.157, 7.696, -2.721], [4.618, 7.696, -1.633], [4.618, 1.539, -1.633], [4.618, 4.618, -1.633], [1.539, 7.696, -1.633], [1.539, 1.539, -1.633], [1.539, 4.618, -1.633], [4.618, 0.0, -0.544], [4.618, 3.079, -0.544], [4.618, 6.157, -0.544], [1.539, 0.0, -0.544], [1.539, 3.079, -0.544], [1.539, 6.157, -0.544], [0.0, 6.157, 0.544], [0.0, 0.0, 0.544], [0.0, 3.079, 0.544], [3.079, 6.157, 0.544], [3.079, 0.0, 0.544], [3.079, 3.079, 0.544], [0.0, 7.696, 1.633], [0.0, 1.539, 1.633], [0.0, 4.618, 1.633], [3.079, 7.696, 1.633], [3.079, 1.539, 1.633], [3.079, 4.618, 1.633], [1.539, 4.618, 2.721], [1.539, 7.696, 2.721], [1.539, 1.539, 2.721], [4.618, 4.618, 2.721], [4.618, 7.696, 2.721], [4.618, 1.539, 2.721], [1.539, 6.157, 3.81], [1.539, 0.0, 3.81], [1.539, 3.079, 3.81], [4.618, 6.157, 3.81], [4.618, 0.0, 3.81], [4.618, 3.079, 3.81], [3.078, 3.074, 4.894], [3.078, 6.158, 4.903], [3.079, 0.004, 4.893], [6.157, 3.076, 4.894], [6.157, 6.157, 4.903], [6.157, 0.004, 4.893], [0.001, 1.54, 5.99], [3.08, 1.539, 5.991], [3.078, 7.711, 5.992], [6.157, 7.71, 5.991], [3.08, 4.604, 5.991], [0.001, 4.604, 5.993], [4.619, 1.538, 7.078], [1.538, 7.716, 7.075], [1.54, 1.539, 7.078], [4.618, 7.717, 7.074], [4.618, 4.596, 7.076], [1.541, 4.596, 7.076], [1.539, 6.157, 8.127], [4.619, 6.157, 8.127], [4.618, 0.025, 8.195], [1.541, 0.025, 8.194], [4.618, 3.051, 8.197], [1.539, 3.052, 8.197], [3.079, 6.157, 9.18], [6.157, 6.158, 9.18], [3.079, 0.036, 9.299], [0.001, 0.036, 9.298], [6.157, 3.04, 9.303], [3.079, 3.041, 9.302], [3.079, 7.66, 10.276], [3.079, 4.656, 10.278], [6.157, 7.661, 10.276], [6.157, 4.655, 10.278], [3.08, 1.538, 10.504], [0.001, 1.536, 10.504], [4.618, 4.234, 11.302], [1.539, 4.234, 11.302], [4.618, 8.08, 11.303], [1.54, 8.08, 11.303], [4.619, 1.522, 11.643], [1.541, 1.522, 11.643], [3.079, 6.155, 12.277], [6.157, 6.155, 12.277], [4.618, 1.54, 13.531], [1.539, 1.54, 13.531], [4.618, 3.72, 13.771], [1.539, 3.72, 13.771], [4.618, 8.574, 13.783], [1.539, 8.574, 13.783], [1.539, 6.154, 13.792], [4.618, 6.154, 13.792], [3.079, 1.521, 15.254], [6.157, 1.521, 15.254], [3.079, 8.468, 15.252], [6.157, 8.468, 15.252], [3.079, 3.85, 15.261], [6.157, 3.85, 15.261], [-0.0, 6.16, 15.264], [3.078, 6.16, 15.264], [1.539, 1.54, 16.827], [4.618, 1.54, 16.827], [1.539, 3.816, 16.845], [4.618, 3.816, 16.845], [1.539, 8.524, 16.838], [4.618, 8.524, 16.838], [1.539, 6.172, 16.872], [4.618, 6.172, 16.872], [-0.0, 6.018, 18.476], [-0.0, 1.664, 18.388], [3.078, 6.018, 18.476], [3.078, 1.664, 18.388], [3.078, 3.836, 18.454], [3.078, 8.479, 18.41], [-0.0, 3.836, 18.454], [0.0, 8.479, 18.41], [4.618, 3.843, 20.098], [4.618, 8.495, 19.951], [1.539, 3.843, 20.098], [1.539, 8.495, 19.951], [1.539, 1.531, 20.029], [1.539, 6.168, 20.022], [4.618, 1.531, 20.029], [4.618, 6.168, 20.022]]}}], "notes_on_the_results": {"notes": ["at electron barriers under 0.02 eV the Fermi level is inside r²SCAN's own conduction band, whose electrons may hold the barrier up", "the search could add or remove atoms at the chemical potentials given, as if from a reservoir, and the interface energy includes what that gained; had the two crystals been their only source, with pure elements left over, the same cells would give 2.76 J/m², or less if those elements reacted in turn"]}, "run_times": ["structure search with the learned potential PET-MAD, 3 runs (122 to 192 atoms): 526 to 1,162 s each on 16 vCPUs (AMD EPYC).", "r²SCAN relaxation in our DFT code, 2 runs (122 to 192 atoms): 167 to 438 s each on 16 vCPUs (AMD EPYC, Intel Xeon).", "r²SCAN single point in our DFT code (122 atoms): 148 s on 16 vCPUs (AMD EPYC).", "r²SCAN single point in our DFT code (192 atoms): 136 s on 16 vCPUs (AMD EPYC)."]}